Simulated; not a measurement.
{"formula": "YRu2P2", "space_group": "I4/mmm", "property": "surface energy and work function", "of": {"face": "(1 0 1)", "termination": "P, with Ru at 0.46 Å beneath it as cut"}, "method": {"name": "r²SCAN on a slab", "program": "dft", "known_error": "In our r²SCAN tests, work functions were 0.2 eV too low on average and up to 0.7 (37 faces of 16 crystals), and five elements' mean surface energies within 21% of measurement; compounds' are untested."}, "notes": ["The surface stress is rough: in our test on one face of a metal, it went from 0.8 to 1.9 N/m with the mesh and the thickness.", "The slab is bare and stoichiometric. A learned potential (PET-OMat) chose its cut and starting positions, from which r²SCAN relaxed it. A reconstruction may have been missed, and no other thickness was tried."], "structure": {"cell": {"a": 4.032, "c": 9.569}, "sites": [["Y", "2a", 0, 0, 0], ["Ru", "4d", 0, 0.5, 0.25], ["P", "4e", 0, 0, 0.3739]], "relaxed_in": "r²SCAN", "starting_structure": "a calculated one from the Materials Project", "slab": {"atoms": 20, "thickness_A": 14.9, "surface_cell": {"a": 4.03, "b": 5.57, "gamma": 111.2}}}, "values": {"surface_energy_J_per_m2": 1.76, "work_function_eV": 4.89, "tensile_surface_stress_averaged_over_directions_N_per_m": 1.3, "outer_atoms_move_out_from_slab_middle_A": {"P": 0.05}}, "ground_state": {"method": "r²SCAN", "program": "dft", "energy_above_hull_meV_per_atom": 0, "magnetic_order": "none"}, "notes_on_the_results": {"notes": ["The cut breaks 19.1 Y–P (3.10 Å), 9.6 Ru–P (2.34 Å), 9.6 Ru–Ru (2.85 Å), 9.6 Y–Ru (3.13 Å) and 4.8 P–P (2.41 Å) bonds per nm², for the two new faces together."]}, "run_times": {"this_property": ["The learned potential PET-OMat, first guess at the structure, which DFT may not use (5 atoms): 8 s on 4 vCPUs (AMD EPYC).", "The learned potential PET-OMat, screening and relaxations of candidate slabs, 3 runs (at most 112 atoms): from 33 s (1 face) to 2.0 min (13 faces) on 16 vCPUs (AMD EPYC), summing to 3.3 min.", "r²SCAN relaxation in a fixed cell, 4 runs (cell with vacuum): from 14 s (15 atoms, 81 k-points, 5 steps) to 37 s (30 atoms, 45 k-points, 5 steps) on 16 vCPUs (AMD EPYC), summing to 1.9 min.", "r²SCAN single point, 4 runs: from 12 s (5 atoms, 14×14×14 k-mesh) to 50 s (5 atoms, 2,548 k-points) on 4 vCPUs (AMD EPYC), summing to 2.4 min.", "r²SCAN single point, 4 runs: from 19 s (10 atoms, 1,372 k-points) to 52 s (30 atoms, 98 k-points, cell with vacuum) on 16 vCPUs (AMD EPYC), summing to 2.2 min.", "Together these used 2.1 vCPU-hours.", "These runs were for 4 cuts of its faces together."]}}